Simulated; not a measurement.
{"formula": "ThNbC2", "space_group": "Pnma", "property": "orbital make-up of the electronic states", "method": {"name": "r²SCAN, with Löwdin's projections of the states", "program": "our DFT code", "known_error": "In our tests on 61 crystals, our DFT code and VASP agreed within 0.05 eV on a centre and 1 point on a share nine times in ten, but another choice of orbitals often changes a share by 10 to 60% of itself, and typically moves a centre by 0.1 eV, or by 0.3 for an early metal's d and 0.7 for a metal's p."}, "notes": ["Our DFT code projects the states on free atoms' orbitals, made orthogonal by Löwdin's method, and our own script averages over energy, so counts and shares are approximate.", "A shell's centre is the mean energy of the middle 80% of its filled states, over all its element's atoms, and its marks are the means around their 10% and 90% points. Its count includes its share of the bonds, so a formally empty shell has one too.", "Energies are from the Fermi level, and states are counted down to −12 eV, or −17 for Th 6d, Nb 4d and C 2p. A shell may have gaps between its marks, so its centre is a mean and needn't be a level. Weight in a distant band can pull a mark far out, and the centre too.", "Densities of states are of both spins, and are converged to about 5%, except beside narrow peaks and in dips. Those at the Fermi level are averaged over about 0.1 eV, so beside a steep edge they take in its tail.", "The rest of the states lies in shells that aren't named, such as most elements' outer s, or in no orbital, as between the atoms. Most metals' empty p shells aren't projected on, so their neighbours' counts and shares take in part of that weight.", "The d shell of Th is wide enough to take in part of the neighbours' states, so its weight in the filled states and at the Fermi level can be too high.", "The f shell of Th is empty in the free atom, so its count is mixed in from other states, and its weight in the filled states and at the Fermi level depends much on the projection.", "These states are calculated without spin–orbit coupling, which would split Th 5f and Th 6d."], "structure": {"cell": {"a": 6.001, "b": 3.531, "c": 11.385}, "sites": [["Th", "4c", 0.0822, 0.25, 0.1415], ["Nb", "4c", 0.4153, 0.25, 0.8939], ["C", "4c", 0.165, 0.25, 0.7532], ["C", "4c", 0.2166, 0.25, 0.4831]], "relaxed_in": "r²SCAN", "starting_structure": "a calculated one, made by putting other elements into a structure from the Materials Project or the Crystallography Open Database and relaxing it with the learned potential PET-OMat"}, "values": {"filled_shells": {"Th 6d": {"electrons_per_atom": 2.4, "centre_eV": null, "lower_mark_eV": null, "upper_mark_eV": -0.7}, "Th 5f": {"electrons_per_atom": 0.6, "centre_eV": -2.09, "lower_mark_eV": -6.8, "upper_mark_eV": -0.4}, "Nb 4d": {"electrons_per_atom": 3.7, "centre_eV": null, "lower_mark_eV": null, "upper_mark_eV": -0.9}, "C 2p": {"electrons_per_atom": 3.1, "centre_eV": -2.78, "lower_mark_eV": -4.4, "upper_mark_eV": -1.1}}, "states_at_the_fermi_level_per_eV_per_atom": 0.32, "mean_states_per_eV_per_atom_in_ranges_from_the_fermi_level": {"−1.5 to 0 eV": 0.41, "−0.3 to 0 eV": 0.29, "0 to 0.3 eV": 0.42, "0 to 1.5 eV": 0.37}, "shares_at_the_fermi_level_percent": {"Nb 4d": 37, "Th 6d": 25, "C 2p": 20, "Th 5f": 14, "the rest": 4}, "states_at_the_fermi_level_per_eV_per_atom_of_its_element": {"Th 6d": 0.31, "Th 5f": 0.18, "Nb 4d": 0.47, "C 2p": 0.13}}, "ground_state": {"method": "r²SCAN", "program": "our DFT code", "energy_above_hull_meV_per_atom": 0, "magnetic_order": "none"}, "notes_on_the_results": {"notes": ["Part of Th 6d lies far down, among the s bands, which pull its lower mark down to −10.1 eV, and can pull its centre too, which comes out at −3.54 eV, so neither is given as a value.", "Part of Nb 4d lies far down, among the s bands, which pull its lower mark down to −8.3 eV, and can pull its centre too, which comes out at −3.28 eV, so neither is given as a value.", "Within 1.5 eV of the Fermi level the density of states, per eV and atom and averaged over about 0.1 eV, is highest (0.62) at −0.40 eV. Within 1.5 eV of the Fermi level it is lowest (0.24) at +0.55 eV."]}, "run_times": {"this_property": ["Our DFT code, r²SCAN single point with density of states (16 atoms, 180 k-points, 1,254-point k-mesh for the density of states): 56 s on 16 vCPUs (Intel Xeon)."]}}